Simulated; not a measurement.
{"formula": "PtSe2", "space_group": "P-3m1", "property": "an insulator's gap by self-consistent GW, with excitons in the screening", "method": {"name": "QSGW with the vertex, starting from the crystal as relaxed in r²SCAN", "program": "Our DFT code; VASP 6.6.1", "in_general": "Quasiparticle self-consistent GW, with a vertex that adds the attraction between electrons and holes to its screening, and so removes most of plain QSGW's excess. A like method missed measured gaps by 0.3 eV on average over 101 crystals (Großmann and colleagues, 2025). Spin–orbit coupling and phonons, which both narrow gaps, are left out. Our DFT code calculates the first step and VASP the further cycles. Our own scripts extrapolate the first step in plane waves and k-points, add the cycles' change, corrected for their coarse mesh, and interpolate onto denser bands."}, "structure": {"cell": {"a": 3.717, "c": 5.831}, "sites": [["Pt", "1a", 0, 0, 0], ["Se", "2d", "1/3", "2/3", 0.2249]], "relaxed_in": "r²SCAN", "starting_structure": "a measured one from the Crystallography Open Database"}, "values": {"band_gap_by_QSGW_with_the_vertex_in_eV": null, "least_direct_gap_by_QSGW_with_the_vertex_in_eV": null}, "notes_on_the_results": {"notes": ["QSGW with the vertex: no result. With the vertex the cycles or their screening don't settle, or the gap closes, on the k-meshes that we allow. It counts as no value, but in a run on 36 k-points, with no correction, the gap in successive cycles was 1.16, 1.36, 1.13, 1.35, 1.14, 1.34 eV.", "Plain QSGW, by VASP on top of our DFT code's G₀W₀ and without spin–orbit coupling or phonons, does give a gap. Between the two edge states HSE06 gives a gap of 0.85 eV, one step of GW from it gives 1.05 and QSGW gives 0.99. The last figure's numerical error is about ±0.20 eV. Spin–orbit coupling on Pt can narrow the gap by tenths of an eV or more where its p or d states form a band edge, above all a degenerate one."]}, "run_times": {"this_calculation": ["Our DFT code, G₀W₀@HSE06 quasiparticle energies with their ground state (3 atoms, 108 k-points, 183 bands, 100 eV screening cutoff): 2.7 min on 4 vCPUs (AMD EPYC).", "Our DFT code, G₀W₀@HSE06 quasiparticle energies with their ground state (3 atoms, 243 k-points, 183 bands, 100 eV screening cutoff): 3.8 min on 16 vCPUs (Intel Xeon).", "Our DFT code, G₀W₀@r²SCAN quasiparticle energies with their ground state, 4 runs (3 atoms, 9 k-points): from 3 s (183 bands, 100 eV screening cutoff) to 1.8 min (1,292 bands, 400 eV screening cutoff) on 4 vCPUs (AMD EPYC), summing to 2.4 min.", "Our DFT code, r²SCAN single point with band energies, 2 runs (3 atoms, 450 k-points): 2 s (bands at 3 k-points) and 3 s (bands at 42 k-points) on 4 vCPUs (AMD EPYC)."]}}